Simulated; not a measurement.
{"property": "how strain changes a hop's barrier", "host": "rock-salt MgO", "formula": "MgO", "defect": "an interstitial S", "symbol": "S_i", "method": "Plane-wave PAW DFT, in a supercell of 160 sites with one k-point away from Γ, Gaussian smearing of 0.01 eV and no symmetry, at 0 K and without vibrations, dispersion or spin–orbit coupling. The starts are the lowest form and the highest saddle of the lowest path for long-range travel that a search with elastic bands had found in r²SCAN, without strain and with an older build. r²SCAN relaxed the atoms to 0.005 eV/Å without strain, and to 0.01 at each strain of the series. The saddle, to twice those forces, came from a minimum-mode search that tested its curvature and order once but not its ends, and was mostly followed by relaxations across that mode and our own Newton steps along it. HSE06 and PBEsol each moved the atoms again, without strain. Each method has its own lattice and elastic constants, and its cutoff's middle is 570 eV in r²SCAN, 510 eV in HSE06 and 510 eV in PBEsol. Each relaxed cell was searched for lower electronic states. A strained one starts from the unstrained structure and magnetic order, so another form may come lower under strain. Dipoles come from the stress less the perfect supercell's, averaged over the defect's own symmetry. Charged formation energies have Kumagai and Oba's correction, with r²SCAN's static permittivity and its slope in the strain. Their dipoles take the band edge's own slope, in place of the program's estimated offset. A barrier is a plain difference of energies.", "known_error": "This kind missed its check against measurements. The main methods missed five measured migration volumes, all small, by 93% of their mean size on average. Only one was in a host with a gap, germanium, where r²SCAN has the right sign but over twice the size. No saddle's anisotropy was checked. A migration volume can depend on the supercell's size, mostly in oxides and Ge. In r²SCAN a larger supercell changed 13 of 77 migration volumes by over 10% and 0.5 Å³, with a median of 19% among those. Ten of them were among the 32 in oxides, and two among the five in Ge.", "definitions": "Strain and stress are positive in tension. The conventional cell's a lies along x and its b in the plane of x and y, and tensors are listed as xx, yy, zz, yz, xz and xy. The elastic dipole is minus the formation energy's slope in the strain, with the atoms' chemical potentials fixed. The relaxation volume is that energy's slope in the pressure, where 1 Å³ is 6.24 meV/GPa. It's the crystal's change of volume at a fixed number of sites. An atom's listed neighbours are only its nearest, and may leave out bonds that are over about a tenth longer. A charged defect's values depend on where its electrons go, and have the Fermi level tied to the valence band's top unless they name the conduction band. Where a strain splits either edge, dipoles and slopes take its mean. The barrier is the saddle's energy over the lowest form's, which needn't lie beside it, and leaves out the defect's formation. The migration dipole is the saddle's less the mean over the lowest form's orientations, and a positive migration volume means that pressure raises the barrier. Under biaxial strain the crystal is a film on the named plane with a free face, and under uniaxial stress a bar along the named direction with free sides, both by linear elasticity. Slopes are for the printed orientation under each equivalent plane or direction. The series takes at each sign the one that lowers the energy most, as if the defect could turn, and does so for the form and the saddle separately, so it gives the easiest copy of this hop, which needn't be enough for long-range travel. The barrier's slopes hold only while a strain splits the lowest form's orientations by less than kT.", "notes": ["Another saddle on the path lay within 0.15 eV of this one, and could become the highest under strain.", "Another path's top lay within 0.15 eV of this saddle, and could come lower under strain.", "This charge needn't be the stable one at a given Fermi level.", "Without strain, one such path runs only within one plane, or any equivalent one, and the search found none as low that spreads further."], "host_crystal": {"space_group": "Fm-3m", "a_b_c_Å": {"r²SCAN": [4.204, 4.204, 4.204], "HSE06": [4.202, 4.202, 4.202], "PBEsol": [4.215, 4.215, 4.215]}, "volume_per_atom_Å3": {"r²SCAN": 9.29, "HSE06": 9.27, "PBEsol": 9.36}, "bulk_modulus_GPa": {"r²SCAN": 167, "HSE06": 167, "PBEsol": 157}, "elastic_constants_in_r²SCAN_GPa": {"C11": 310, "C12": 95, "C44": 157}, "band_gap_eV": {"r²SCAN": 5.69, "HSE06": 6.55, "PBEsol": 4.62}, "gap_under_pressure_meV_per_GPa": {"r²SCAN": 61.2, "HSE06": 64.5, "PBEsol": 61.0}}, "lowest_form": {"charge": 2, "net_spin_μB": 0, "structure_in_r²SCAN": {"point_group_within_0.1_Å": "1", "in_words": "One S lies between the sites, with 2 O at 1.66 to 1.73 Å and 2 Mg at 2.15 to 2.22 Å. One Mg has 3 O at 1.84 to 1.89 Å, 1 S at 2.15 Å and 3 Mg at 2.48 to 2.51 Å, and lies 0.93 Å from a site of Mg, which in the perfect crystal has 6 neighbours at a mean 2.10 Å. The host's other largest moves are O by 0.48 Å, O by 0.43 Å and Mg by 0.42 Å.", "nearest_atoms_Å": ["Mg 0.40 0.61 0.79", "S -0.40 -0.61 -0.79", "O -0.26 0.42 -2.09", "O -1.89 -0.10 -0.09", "O -0.10 0.09 2.49", "O -0.09 2.33 0.24", "O 2.15 0.13 0.28", "Mg -0.15 -2.37 -2.11", "Mg -0.14 2.34 2.48", "Mg 2.15 0.04 2.47", "Mg 2.13 2.32 0.19"]}, "Bader_charges_and_volumes_in_r²SCAN": "S +0.70 e and 11.8 Å³; Mg +1.69 e and 4.2 Å³; the perfect host's Mg +1.74 e and 4.4 Å³; the perfect host's O -1.74 e and 14.1 Å³", "elastic_dipole_eV": {"r²SCAN": [24.8, 36.0, 33.1, -0.1, 7.7, 5.1], "HSE06": [25.2, 35.7, 32.9, -0.1, 7.8, 4.6], "PBEsol": [22.8, 33.4, 32.1, 0.7, 6.8, 5.5]}, "relaxation_volume_Å3": {"r²SCAN": 30.1, "HSE06": 30.0, "PBEsol": 29.9}, "relaxation_volume_with_the_Fermi_level_at_the_conduction_band_Å3": {"r²SCAN": 49.7, "HSE06": 50.7, "PBEsol": 49.5}}, "saddle": {"charge": 2, "net_spin_μB": 0, "structure_in_r²SCAN": {"point_group_within_0.1_Å": "2/m", "in_words": "One S lies between the sites, with 2 O at 1.77 Å and 2 Mg at 2.14 Å. The host's other largest moves are Mg by 0.67 Å and Mg by 0.67 Å.", "nearest_atoms_Å": ["S 0.00 0.00 0.00", "O -1.25 1.25 0.00", "O 1.25 -1.25 0.00", "Mg -1.50 -1.51 0.20", "Mg 1.50 1.51 -0.20"]}, "Bader_charges_and_volumes_in_r²SCAN": "S +0.43 e and 12.3 Å³", "elastic_dipole_eV": {"r²SCAN": [33.6, 33.6, 19.8, -6.2, -6.2, 3.0], "HSE06": [33.0, 33.0, 19.4, -7.9, -7.9, 2.7], "PBEsol": [32.0, 32.0, 18.6, -5.9, -5.9, 2.9]}, "relaxation_volume_Å3": {"r²SCAN": 27.9, "HSE06": 27.3, "PBEsol": 28.0}, "relaxation_volume_with_the_Fermi_level_at_the_conduction_band_Å3": {"r²SCAN": 47.5, "HSE06": 48.0, "PBEsol": 47.6}}, "hop": {"largest_moves_between_its_ends": "S by (-0.4, -0.4, -0.6) Å", "barrier_eV": {"r²SCAN": 0.34, "HSE06": 0.62, "PBEsol": 0.25}, "migration_dipole_eV": {"r²SCAN": [2.3, 2.3, -11.5, -6.2, -6.2, 3.0], "HSE06": [1.7, 1.7, -11.8, -7.9, -7.9, 2.7], "PBEsol": [2.5, 2.5, -10.8, -5.9, -5.9, 2.9]}, "migration_volume_Å3": {"r²SCAN": -2.2, "HSE06": -2.7, "PBEsol": -1.9}, "slopes_of_the_barrier": {"meV_per_%_of_biaxial_strain": {"(0 0 1)": {"r²SCAN": -115, "HSE06": -110, "PBEsol": -118}, "(0 1 0), (1 0 0)": {"r²SCAN": 106, "HSE06": 112, "PBEsol": 98}}, "meV_per_%_of_strain_under_uniaxial_stress": {"[1 1 0]": {"r²SCAN": -86, "HSE06": -81, "PBEsol": -86}, "[1 -1 0]": {"r²SCAN": -23, "HSE06": -24, "PBEsol": -25}, "[1 0 -1], [0 1 -1]": {"r²SCAN": -15, "HSE06": -29, "PBEsol": -16}, "[0 1 1], [1 0 1]": {"r²SCAN": 116, "HSE06": 136, "PBEsol": 108}}}, "classical_rates_with_an_assumed_prefactor_of_1e13_per_s": {"at_400_°C": {"log10_of_hops_per_s": {"r²SCAN": 10.5, "HSE06": 8.3, "PBEsol": 11.1}, "factor_at_1_GPa_of_pressure": {"r²SCAN": 1.3, "HSE06": 1.3, "PBEsol": 1.2}, "range_of_the_methods_in_decades": 2.8}}}, "agreement_of_the_methods": "Each of the defect's volumes and slopes has 3 methods. Of the 11 that aren't close to zero, they agree on every sign, and their range is a median 7% of the largest size.", "series_in_r²SCAN": {"hydrostatic_pressure": {"volume_change_%": [-1.5, 0.0, 1.5], "pressure_GPa": [2.58, 0.0, -2.42], "lowest_form": {"mean_distance_from_S_to_its_2_nearest_O_Å": [1.702, 1.695, 1.689]}, "saddle": {"mean_distance_from_S_to_its_2_nearest_O_Å": [1.759, 1.767, 1.774]}, "barrier_eV": [0.303, 0.336, 0.373]}, "biaxial_strain_on_(0 0 1)_unless_another_is_named": {"strain_%": [-2.0, -1.0, 0.0, 1.0, 2.0], "stress_GPa": [-7.88, -3.7, 0.0, 3.26, 6.12], "volume_change_per_unit_strain": 1.39, "lowest_form": {"plane": ["(0 1 0)", "(0 1 0)", null, "(1 0 0)", "(1 0 0)"], "mean_distance_from_S_to_its_2_nearest_O_Å": [1.699, 1.697, 1.695, 1.696, 1.698]}, "saddle": {"plane": ["(0 1 0)", "(0 1 0)", null, "(0 0 1)", "(0 0 1)"], "mean_distance_from_S_to_its_2_nearest_O_Å": [1.766, 1.766, 1.767, 1.784, 1.802]}, "barrier_eV": [0.272, 0.304, 0.336, 0.335, 0.349]}, "uniaxial_stress_along_[1 1 0]_unless_another_is_named": {"strain_%": [-1.0, 0.0, 1.0], "stress_GPa": [-3.4, 0.0, 3.19], "volume_change_per_unit_strain": 0.66, "lowest_form": {"direction": ["[1 0 -1]", null, "[0 1 -1]"], "mean_distance_from_S_to_its_2_nearest_O_Å": [1.689, 1.695, 1.69]}, "saddle": {"direction": ["[0 1 1]", null, "[1 1 0]"], "mean_distance_from_S_to_its_2_nearest_O_Å": [1.769, 1.767, 1.77]}, "barrier_eV": [0.336, 0.336, 0.304]}}, "run_times": ["r²SCAN relaxation and search for lower states of the perfect supercell, in the DFT code (160 atoms): 104 s on 8 vCPUs (AMD EPYC).", "r²SCAN relaxation and search for lower states, in the DFT code (161 atoms): 559 s on 8 vCPUs (Intel Xeon).", "r²SCAN relaxations and searches for lower states under strain of the perfect supercell, in the DFT code, 8 runs (160 atoms): 140 to 324 s each on 8 vCPUs (AMD EPYC).", "r²SCAN relaxations and searches for lower states under strain, in the DFT code (161 atoms): 1,426 s on 8 vCPUs (AMD EPYC 9755).", "r²SCAN saddle search and search for lower states, in the DFT code (161 atoms): 1,225 s on 8 vCPUs (AMD EPYC 9755).", "r²SCAN saddle searches and searches for lower states under strain, in the DFT code (161 atoms): 2,670 s on 8 vCPUs (Intel Xeon).", "HSE06 relaxation and search for lower states of the perfect supercell, in the DFT code (160 atoms): 27 s on one H100.", "HSE06 relaxation and search for lower states, in the DFT code (161 atoms): 28 s on one H100.", "HSE06 saddle search and search for lower states, in the DFT code (161 atoms): 30 s on one H100.", "PBEsol relaxation and search for lower states of the perfect supercell, in the DFT code (160 atoms): 60 s on 8 vCPUs (AMD EPYC).", "PBEsol relaxation and search for lower states, in the DFT code (161 atoms): 221 s on 8 vCPUs (AMD EPYC 9755).", "PBEsol saddle search and search for lower states, in the DFT code (161 atoms): 117 s on 8 vCPUs (AMD EPYC 9755)."]}